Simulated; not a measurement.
{"formula": "BaRhAsF", "space_group": "P4/nmm", "property": "magnetic ground state among collinear orders", "method": {"name": "r²SCAN", "program": "dft", "known_error": "On metals with no moment on V to Ni or in an f shell in our tests, it told rightly whether a magnet has a net moment or is an antiferromagnet in 4 of 7, gave moments to 7 of 18 that have no magnetic order, and made weak magnets' moments several times too large. Its competing phases and elements may have used one too. Put on one zero, their energies agreed within 0.13 meV per atom in nine of ten, but about one magnetic run in fifty ended in another state."}, "notes": ["The moments are spins alone, and a site's is that within a sphere whose radius is about 0.4 of its atom's shortest bond.", "The polarisation is averaged over about 0.1 eV."], "caution": "Some of these results are doubtful; see the notes after them.", "structure": {"origin_choice": 2, "cell": {"a": 4.215, "c": 9.304}, "sites": [["Ba", "2c", 0.25, 0.25, 0.3313], ["Rh", "2a", 0.75, 0.25, 0], ["As", "2c", 0.25, 0.25, 0.8644], ["F", "2b", 0.75, 0.25, 0.5]], "relaxed_in": "r²SCAN", "starting_structure": "a calculated one from the Alexandria database"}, "values": {"magnetic_order": "ferromagnetic", "kind_of_order_is_decided_in_this_method": false, "net_moment_μB_per_formula_unit": 0.39, "magnetisation_T": 0.055, "site_moments_μB": {"Rh": 0.32}, "spin_polarisation_at_fermi_level_percent": 27, "list_of_orders": [{"order": "parallel spins", "energy_meV_per_magnetic_atom": 0}, {"order": "spins opposed in none of the Rh–Rh pairs at 2.98 Å and all at 9.30 Å", "energy_meV_per_magnetic_atom": 0.0}, {"order": "spins opposed in half of the Rh–Rh pairs at 2.98 Å and none at 9.30 Å (0.2 μB on Rh)", "energy_meV_per_magnetic_atom": 12.1}, {"order": "spins opposed in 1/4 of the Rh–Rh pairs at 2.98 Å and none at 9.30 Å (0.2 μB on Rh)", "energy_meV_per_magnetic_atom": 13.9}]}, "ground_state": {"method": "r²SCAN", "program": "dft", "energy_above_hull_meV_per_atom": 0}, "notes_on_the_results": {"notes": ["By their coarse meshes of k-points, the list's energies can be several meV off.", "The magnetic order is undecided, since the lowest states are too close to rank with confidence. One of them has opposed spins and no net moment, and the values are for another. DFT often gives a metal weak moments that the real one lacks, so this one's may not be real.", "No state is clearly lower than this one, of those found from ten collinear starts. The list's distances and energies, per Rh, are from rougher runs with fewer k-points, on the structure relaxed from parallel spins. With the two compared states relaxed and with the full k-points, the best other state lies 0.2 meV per Rh lower. That is so slight that parallel spins are shown by convention. The list leaves out the state without moments, which lies at +16.6.", "The ground state leaves out spin–orbit coupling, which is strong on Rh, and can change or remove the moments, and with them the order and any gap."]}}